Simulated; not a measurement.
{"material": "amorphous SiO₂/largely crystalline HfO₂ with an oxide layer of 75% Ta and 25% Be", "family": "dipole layers between amorphous silica and largely crystalline hafnia", "design": {"dopant": "Ta", "codopant": "Be", "share": 25}, "added_cations_1e14_per_cm2": {"Be": 1.81, "Ta": 5.44}, "method": "Learned potentials made this structure. NEP89 quenched the two films, and PET-MAD relaxed them, and then, with every mass set to 25 u, melted the middle of the stack at 5000 K, held it at 3200 K for 4.5 ps, cooled it to 1400 K in 9 ps and then to 100 K, and relaxed it. r²SCAN at 500 eV (PAW, Γ point, dipole correction) then relaxed it for up to 12 steps, towards 0.12 eV/Å. Atoms tagged 0 stayed where the potentials put them, and those tagged 2 moved as one body. The undoped stacks' and crystalline oxides' values were calculated beforehand in the DFT code, with the same PAW files. A threshold shift is the vacuum step of a blank, which is the same stack with a layer of HfO₂, less this stack's.", "check_against_measurements": "This method missed its check: for six elements, differences between mean shifts were 0.32 V off, where 0.25 was allowed and predicting no change gives 0.44. That supports a large change's direction, and not its size. The other quantities are unchecked. No measured shift was compared for Be.", "limits": "There is no silicon channel, gate metal or fixed charge, and the layer was put at the interface by hand. The potentials have no explicit long-range electrostatics. PET-MAD's energies favour large dipoles more than r²SCAN's do, so it probably exaggerates differences between layers. The slab's free faces can set its gap. The melt's height is fixed by an assumed volume for each oxide, which the added thickness mostly repeats.", "note": "This is one small glass. Its step scatters from glass to glass by 0.6 to 1.2 V, depending on the layer, so only the mean of many is a prediction. A state's shares are as the DFT code divides it among the atoms, and another division would give other shares.", "zero_of_the_shifts": "The blank only adds HfO₂ to HfO₂, which should shift nothing, yet its vacuum step lies 0.26 ± 0.05 V from that of the stack with no layer, for an unknown cause. So the zero of these shifts is unsure by about that much, and those from the blank were mostly more negative than the measured ones. This layer's mean shift is negative from the blank and positive from the stack with no layer, so the calculation doesn't show which way it moves a threshold.", "threshold_shift_of_all_cells_V": {"mean": -0.051, "standard_error": 0.069, "cells": 128, "mean_from_the_stack_with_no_layer": 0.214}, "r2SCAN": {"vacuum_step_hafnia_less_silica_eV": -1.899, "slab_gap_eV": 3.3, "highest_filled_state_shares": {"O": 0.96, "Si": 0.0, "Hf": 0.04, "Ta": 0.0, "Be": 0.0}, "lowest_empty_state_shares": {"O": 0.34, "Si": 0.0, "Hf": 0.1, "Ta": 0.55, "Be": 0.0}, "threshold_shift_V": 0.238, "largest_force_left_eV_per_angstrom": 0.537, "dopants": {"Be": {"effective_coordination_number": 2.88, "oxygen_bond_angstrom": 1.55, "share_of_its_oxygens_on_Si": 0.33, "share_of_its_oxygens_on_Hf": 0.67}, "Ta": {"effective_coordination_number": 4.59, "oxygen_bond_angstrom": 1.912, "share_of_its_oxygens_on_Si": 0.23, "share_of_its_oxygens_on_Hf": 0.69}}, "Si_O_Si_bridges": 41, "oxygens_on_one_Si": 14, "O_O_bonds": 0}, "structure_from_the_learned_potentials": {"cell_angstrom": [10.5, 10.5, 29.0], "elements": "O O O O O O Si O O O O Si O Si O O O O O O Si Si O O O Si O O Si Si O O Si O O O Si Si O O O Si O Si O Si O O O O O Si Si Si O O Si Si O Si O Si O Si O O O Si O O O Si O Hf Hf O O Hf O Hf Hf O O Hf O O Hf O O O O O Hf Hf Hf O O O O O O Hf O Hf O O O Hf O Hf O Hf Hf Hf O O Hf O O O O O O Hf O O O O O O O O Hf O O O Hf Hf O O Hf Hf O O O O Ta O O Ta Be O Ta Ta O O Ta O Ta O O O O Be O O O O O", "tags": "0111001010010010101010111001010000101100101101000110011100100100110111011222112211222222211111112221222212221112211111212111122211211221212221111111111111111111111111111", "positions_angstrom": [[5.513, 0.102, 5.425], [9.677, 0.768, 9.781], [0.029, 6.21, 12.235], [6.581, 7.109, 10.043], [1.048, 9.253, 6.188], [4.401, 6.578, 8.313], [4.329, 3.565, 9.54], [0.268, 1.223, 5.384], [5.694, 1.323, 12.371], [9.171, 1.807, 7.37], [7.974, 6.078, 5.255], [4.257, 1.95, 12.012], [6.774, 4.021, 6.234], [9.333, 6.546, 7.997], [8.064, 0.287, 11.87], [2.059, 8.61, 8.502], [8.56, 8.994, 10.08], [5.366, 3.629, 8.315], [9.168, 6.559, 9.616], [2.837, 3.448, 8.875], [5.266, 7.598, 9.231], [8.251, 4.642, 6.034], [4.623, 4.772, 10.548], [8.249, 7.422, 12.083], [4.006, 3.471, 12.715], [6.03, 10.327, 8.439], [4.247, 4.987, 6.271], [6.26, 0.157, 9.994], [10.263, 1.562, 8.522], [2.622, 8.678, 10.015], [8.074, 7.434, 7.442], [4.642, 2.486, 6.016], [9.298, 1.867, 5.75], [9.106, 3.44, 5.312], [0.0, 9.769, 11.848], [2.879, 0.58, 5.924], [6.486, 0.132, 11.601], [1.395, 6.174, 11.376], [4.71, 0.629, 7.898], [7.489, 8.835, 5.329], [3.035, 1.196, 12.697], [4.408, 0.924, 6.308], [1.791, 7.687, 11.033], [2.359, 3.857, 12.69], [7.22, 0.104, 7.385], [2.994, 0.768, 16.619], [5.75, 8.758, 8.202], [9.016, 5.047, 7.423], [2.831, 7.26, 6.368], [1.568, 3.442, 14.018], [2.433, 5.464, 12.428], [1.318, 0.357, 6.304], [1.547, 7.996, 7.094], [1.514, 3.711, 9.794], [2.456, 10.117, 10.673], [1.269, 5.314, 10.007], [7.268, 7.373, 6.009], [4.265, 6.544, 6.691], [5.858, 9.284, 12.271], [5.257, 3.793, 6.703], [1.049, 0.831, 7.841], [4.993, 8.92, 13.593], [5.643, 7.14, 6.049], [7.098, 10.354, 5.773], [4.364, 2.188, 10.428], [4.162, 8.22, 10.22], [0.276, 7.023, 7.377], [9.274, 10.201, 10.925], [6.435, 4.441, 12.653], [0.264, 3.002, 9.1], [8.124, 0.929, 5.112], [8.107, 7.489, 10.456], [0.028, 2.745, 18.637], [0.412, 1.884, 23.458], [0.413, 7.139, 23.456], [5.665, 3.037, 23.879], [9.376, 6.582, 18.526], [7.557, 3.907, 14.083], [9.166, 8.289, 23.881], [9.163, 9.724, 22.352], [0.271, 0.901, 19.677], [0.786, 7.832, 16.911], [2.158, 8.286, 23.882], [7.412, 7.14, 23.461], [7.412, 0.635, 21.871], [3.912, 0.635, 21.869], [2.163, 4.473, 22.359], [5.663, 8.288, 23.888], [9.163, 5.846, 23.829], [2.052, 2.045, 16.932], [6.724, 2.19, 17.248], [1.133, 5.041, 17.582], [7.642, 5.882, 19.633], [1.884, 10.115, 12.576], [5.335, 8.661, 18.293], [8.661, 1.031, 18.779], [7.416, 3.361, 22.065], [3.913, 5.886, 21.874], [0.416, 5.878, 21.876], [1.919, 4.509, 20.035], [0.414, 3.352, 22.067], [3.912, 7.137, 23.46], [5.66, 0.597, 23.826], [2.162, 9.722, 22.351], [0.595, 10.353, 18.046], [0.412, 8.602, 22.058], [2.165, 5.844, 23.831], [5.664, 4.477, 22.355], [0.46, 6.069, 14.828], [2.016, 8.915, 18.488], [3.782, 3.902, 17.924], [5.662, 9.725, 22.357], [9.166, 4.475, 22.358], [10.385, 2.449, 14.518], [9.837, 8.54, 14.553], [9.076, 8.956, 17.245], [3.982, 0.805, 19.889], [7.666, 4.345, 18.23], [2.161, 3.034, 23.887], [2.213, 1.939, 19.66], [3.913, 3.36, 22.07], [5.928, 7.106, 16.982], [2.131, 10.019, 20.187], [5.714, 3.604, 18.458], [3.584, 7.837, 17.983], [9.162, 0.594, 23.825], [3.914, 8.608, 22.072], [0.412, 0.628, 21.873], [5.318, 2.175, 19.674], [9.19, 4.833, 20.32], [7.412, 5.887, 21.877], [5.239, 9.703, 20.039], [0.41, 5.817, 19.77], [9.163, 3.036, 23.884], [5.661, 5.846, 23.829], [9.389, 9.643, 20.171], [7.413, 1.891, 23.454], [0.102, 9.985, 15.814], [7.412, 8.608, 22.07], [2.161, 0.592, 23.823], [3.912, 1.887, 23.455], [8.776, 2.729, 17.468], [1.223, 7.536, 19.57], [3.341, 6.071, 15.62], [0.672, 0.544, 14.159], [5.404, 7.36, 14.016], [8.194, 9.678, 18.71], [9.118, 2.998, 13.217], [5.613, 9.809, 14.847], [5.242, 6.258, 15.518], [9.802, 7.632, 17.572], [9.266, 3.636, 15.796], [1.558, 6.238, 16.192], [2.042, 3.387, 18.416], [4.285, 1.411, 15.852], [3.703, 0.04, 17.965], [9.408, 6.997, 13.525], [6.57, 10.076, 17.452], [6.088, 0.892, 15.862], [2.181, 9.99, 16.067], [6.022, 4.619, 15.533], [1.718, 3.18, 11.344], [7.132, 8.03, 19.196], [5.139, 4.506, 11.932], [3.39, 9.007, 13.411], [6.923, 1.949, 14.674], [9.534, 1.142, 16.1], [5.88, 4.944, 19.958], [8.268, 5.857, 14.373]]}, "structure_after_r2SCAN": {"cell_angstrom": [10.5, 10.5, 29.0], "elements": "O O O O O O Si O O O O Si O Si O O O O O O Si Si O O O Si O O Si Si O O Si O O O Si Si O O O Si O Si O Si O O O O O Si Si Si O O Si Si O Si O Si O Si O O O Si O O O Si O Hf Hf O O Hf O Hf Hf O O Hf O O Hf O O O O O Hf Hf Hf O O O O O O Hf O Hf O O O Hf O Hf O Hf Hf Hf O O Hf O O O O O O Hf O O O O O O O O Hf O O O Hf Hf O O Hf Hf O O O O Ta O O Ta Be O Ta Ta O O Ta O Ta O O O O Be O O O O O", "tags": "0111001010010010101010111001010000101100101101000110011100100100110111011222112211222222211111112221222212221112211111212111122211211221212221111111111111111111111111111", "positions_angstrom": [[5.513, 0.102, 5.425], [9.667, 0.756, 9.767], [0.014, 6.064, 12.162], [6.555, 7.055, 10.026], [1.048, 9.253, 6.188], [4.401, 6.578, 8.313], [4.336, 3.532, 9.551], [0.268, 1.223, 5.384], [5.667, 1.348, 12.306], [9.171, 1.807, 7.37], [7.974, 6.078, 5.255], [4.184, 1.887, 11.98], [6.774, 4.021, 6.234], [9.333, 6.546, 7.997], [8.078, 0.315, 11.852], [2.059, 8.61, 8.502], [8.452, 8.991, 10.069], [5.366, 3.629, 8.315], [9.169, 6.568, 9.612], [2.837, 3.448, 8.875], [5.257, 7.6, 9.227], [8.251, 4.642, 6.034], [4.705, 4.674, 10.636], [8.238, 7.318, 12.047], [3.899, 3.387, 12.721], [6.03, 10.327, 8.439], [4.247, 4.987, 6.271], [6.301, 0.263, 9.945], [10.263, 1.562, 8.522], [2.608, 8.664, 10.008], [8.074, 7.434, 7.442], [4.642, 2.486, 6.016], [9.298, 1.867, 5.75], [9.106, 3.44, 5.312], [-0.029, 9.634, 11.734], [2.879, 0.58, 5.924], [6.503, 0.17, 11.542], [1.39, 6.139, 11.327], [4.71, 0.629, 7.898], [7.489, 8.835, 5.329], [3.003, 1.112, 12.704], [4.408, 0.924, 6.308], [1.776, 7.659, 11.017], [2.268, 3.814, 12.654], [7.22, 0.104, 7.385], [2.923, 0.545, 16.283], [5.75, 8.758, 8.202], [9.016, 5.047, 7.423], [2.831, 7.26, 6.368], [1.414, 3.409, 13.941], [2.448, 5.41, 12.356], [1.318, 0.357, 6.304], [1.547, 7.996, 7.094], [1.5, 3.704, 9.752], [2.42, 10.113, 10.636], [1.288, 5.31, 9.942], [7.268, 7.373, 6.009], [4.265, 6.544, 6.691], [5.875, 9.294, 12.1], [5.257, 3.793, 6.703], [1.049, 0.831, 7.841], [4.975, 8.773, 13.346], [5.643, 7.14, 6.049], [7.098, 10.354, 5.773], [4.27, 2.133, 10.402], [4.148, 8.212, 10.216], [0.276, 7.023, 7.377], [9.244, 10.17, 10.883], [5.947, 4.766, 13.274], [0.239, 3.012, 9.075], [8.124, 0.929, 5.112], [8.074, 7.467, 10.431], [-0.014, 2.516, 18.379], [0.282, 1.59, 23.107], [0.283, 6.844, 23.105], [5.535, 2.743, 23.528], [9.308, 6.433, 18.261], [7.495, 3.791, 14.205], [9.036, 7.994, 23.53], [9.033, 9.429, 22.001], [0.236, 0.655, 19.369], [0.722, 7.69, 16.748], [2.027, 7.992, 23.531], [7.282, 6.846, 23.11], [7.282, 0.34, 21.52], [3.782, 0.34, 21.518], [2.033, 4.178, 22.008], [5.533, 7.994, 23.538], [9.033, 5.552, 23.478], [1.992, 1.819, 16.639], [6.722, 1.89, 17.052], [1.113, 4.866, 17.315], [7.539, 5.635, 19.309], [1.838, 10.033, 12.522], [5.187, 8.32, 17.78], [8.651, 0.745, 18.541], [7.286, 3.066, 21.714], [3.782, 5.591, 21.523], [0.286, 5.583, 21.526], [1.821, 4.223, 19.758], [0.284, 3.057, 21.716], [3.782, 6.842, 23.11], [5.53, 0.302, 23.475], [2.031, 9.427, 22.0], [0.601, 10.107, 17.733], [0.282, 8.307, 21.707], [2.035, 5.55, 23.48], [5.534, 4.183, 22.004], [0.615, 6.082, 14.73], [1.917, 8.606, 18.256], [3.646, 3.811, 17.543], [5.532, 9.431, 22.006], [9.036, 4.181, 22.007], [10.244, 2.356, 14.3], [9.788, 8.44, 14.392], [8.98, 8.778, 16.992], [3.924, 0.532, 19.514], [7.637, 4.109, 17.963], [2.03, 2.739, 23.536], [2.171, 1.671, 19.318], [3.783, 3.065, 21.719], [5.795, 7.007, 16.357], [1.999, 9.784, 19.89], [5.625, 3.477, 17.916], [3.35, 7.479, 17.363], [9.031, 0.3, 23.474], [3.783, 8.314, 21.721], [0.282, 0.333, 21.522], [5.077, 1.998, 19.131], [9.096, 4.575, 19.988], [7.281, 5.592, 21.526], [5.072, 9.35, 19.609], [0.322, 5.552, 19.428], [9.033, 2.742, 23.533], [5.531, 5.552, 23.478], [9.28, 9.276, 19.844], [7.283, 1.596, 23.103], [0.035, 9.886, 15.604], [7.282, 8.314, 21.719], [2.031, 0.297, 23.472], [3.782, 1.592, 23.104], [8.71, 2.478, 17.315], [1.308, 7.2, 19.407], [3.434, 5.712, 15.258], [0.491, 0.51, 13.918], [5.333, 7.221, 13.626], [8.039, 9.4, 18.454], [8.941, 3.055, 13.068], [5.578, 9.622, 14.64], [5.285, 5.878, 14.979], [9.734, 7.435, 17.24], [9.084, 3.487, 15.619], [1.76, 6.16, 16.084], [2.002, 3.172, 18.113], [4.265, 1.224, 15.65], [3.545, -0.312, 17.602], [9.407, 6.858, 13.464], [6.448, 9.83, 17.169], [6.055, 0.684, 15.637], [2.107, 9.882, 15.544], [6.076, 4.296, 15.81], [1.648, 3.148, 11.301], [6.935, 7.703, 18.775], [4.913, 4.557, 12.122], [3.382, 8.909, 13.176], [6.914, 1.793, 14.486], [9.465, 1.035, 15.899], [5.748, 4.769, 19.488], [8.222, 5.78, 14.361]]}, "run_times": ["melt and quench of 2 cells with the learned potential PET-MAD, 64 runs (169 atoms): 2,091 to 5,476 s each on 4 vCPUs (AMD EPYC, Intel Xeon).", "r²SCAN relaxation, 128 runs (169 atoms): 141 to 1,250 s each on 16 vCPUs (AMD EPYC, Intel Xeon).", "HSE06 single point, 4 runs (169 atoms): 439 to 1,078 s each on 16 vCPUs (AMD EPYC, Intel Xeon)."]}